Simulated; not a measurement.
{"formula": "Rh2PtIn3", "space_group": "P-3m1", "property": "optical response and colour of a metal", "method": {"name": "r²SCAN", "program": "dft", "known_error": "In our tests on 21 metals, its reflectance near 633 nm missed the measured one by 4 percentage points in the median, but by 19 to 28 in copper, TiN and AuAl₂, and in an earlier test by 38 in VN."}, "notes": ["The spectrum is that of independent particles, without local fields or spin–orbit coupling. The free electrons' damping isn't calculated, but taken as 0.1 eV. The transitions between bands are smeared by 0.1 eV, and their lifetimes, which would smooth peaks and dips, are left out.", "A reflectance is a flat surface's at normal incidence, and the colour is that of its mirror reflection in daylight. They and ε are means over polarisations. The film is free-standing and has that mean ε, and the sunlight is AM1.5G. The sphere is far smaller than the wavelength, and a value for a range is a mean over photon energy. The dip is the lowest clear local minimum from 390 to 750 nm, and its place is only rough.", "The lowest plasmon is taken as the first energy at which ε₁ rises through zero with an ε₂ under 2, or under 5 if that zero is sharp. The strongest peak of energy loss can lie far higher. Over 8 eV ε₁ often grazes zero, so the plasmon can be many eV wide, and another zero could have counted. Its energy hasn't been tested against measurement."], "values": {"unscreened_plasma_energy_of_free_electrons_eV": 5.07, "least_unscreened_plasma_energy_over_polarisations_eV": 4.89, "polarisation_of_plasmon_and_onset": "none, as they are those of the mean ε", "lowest_plasmon_eV": 12.72, "interband_onset_eV": null, "reflectance_percent": {"450 nm": 38, "550 nm": 40, "633 nm": 47, "650 nm": 47}, "permittivity_at_633_nm": {"ε1": -1.3, "ε2": 12}, "dip_in_reflectance": {"wavelength_nm": 490, "reflectance_percent": 36}, "interband_ε2": {"0.5 eV": 51, "0.75 eV": 20, "1 eV": 14, "1.25 eV": 12, "1.5 eV": 11, "2 eV": 11, "3 eV": 12, "5 eV": 8.8}, "plasmonic_quality_−ε1/ε2_at_633_nm": 0.11, "colour_CIELAB": {"L*": 71, "a*": 6, "b*": 4, "C*": 7}, "sunlight_absorbed_by_an_opaque_piece_percent": 43, "daylight_through_a_10_nm_film_percent": 41, "width_of_hyperbolic_range_eV": 0.0, "absorption_of_a_small_sphere_in_water_um2_per_um3": {"400 to 700 nm": 20, "700 to 1350 nm": 9.0}, "mean_interband_ε2_from_800_to_2500_nm": 18}, "structure": {"cell": {"a": 4.565, "c": 11.218}, "sites": [["Rh", "1a", 0, 0, 0], ["Rh", "1b", 0, 0, 0.5], ["Rh", "2d", "1/3", "2/3", 0.1642], ["Pt", "2d", "1/3", "2/3", 0.6684], ["In", "2c", 0, 0, 0.2474], ["In", "2d", "1/3", "2/3", 0.4168], ["In", "2d", "1/3", "2/3", 0.919]], "relaxed_in": "r²SCAN", "starting_structure": "a calculated one from the Alexandria database"}, "ground_state": {"method": "r²SCAN", "program": "dft", "energy_above_hull_meV_per_atom": 71, "magnetic_order": "none"}, "notes_on_the_results": {"notes": ["The free electrons' plasma energy is 5.07 eV (5.2 across c and 4.9 along c). The mean ε₁ first rises through zero at 2.23 eV, but with an ε₂ of 9.5 that is too damped to count as a plasmon. The lowest zero that is sharp, or has little loss, is the plasmon at 12.72 eV.", "Up to 8 eV, the mean ε₂ of the transitions between bands has local peaks of 12 at 3.0 eV and 10 at 5.8 eV. It is already over 1 at 0.3 eV, the lowest energy that is looked at, so no onset is given. A clear window, in which it stays under 1 just above the plasmon, is looked for only where the plasmon lies under 5 eV.", "Between 0.5 and 5 eV, a small sphere of it in water absorbs with its most prominent peak at 4.04 eV, where its cross-section for each volume is 41 μm² per μm³ and ε is 1.5 + 7.0i. The sphere's plasmon needs ε₁ near −3.5 and a small ε₂.", "From 6.10 eV to 6.35 eV, ε₁ is negative for one polarisation and positive for another. But to count as hyperbolic it has to be larger in size than ε₂ in both, and no such range is 0.05 eV wide. Within that stretch it comes nearest at 6.30 eV, where ε is −0.23 + 8.6i across c and 0.27 + 8.7i along c."]}, "run_times": {"this_property": ["r²SCAN single point with independent-particle optics (12 atoms, 400 k-points, 184 bands, k·p interpolation between the k-points): 4.0 min on 4 vCPUs (Intel Xeon)."]}}